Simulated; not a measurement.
{"formula": "Au2InSbSe4", "space_group": "P1", "property": "lattice thermal conductivity", "of": {"temperature_K": 300}, "method": {"name": "the phonons' Boltzmann equation with three-phonon, four-phonon and isotope scattering, and wave-like tunnelling between branches, on forces from r²SCAN+rVV10", "program": "The DFT code, phono3py 4.13 and FourPhonon 1.3, with our own scripts for the force constants", "known_error": "In our test of r²SCAN near 300 K on 7 crystals with such strongly damped phonons, it was typically a factor of 1.4 from the measured value, and mostly too low."}, "notes": ["The crystal is taken as perfectly ordered, and any mixing of its elements on one kind of site, as in a solid solution, would usually lower the conductivity, and greatly if their masses differ widely.", "The conductivity is a mean over directions, for the perfect lattice as it is at 0 K, whether or not that survives to this temperature.", "The force constants were fitted to the forces in 296 randomly displaced supercells, with Born charges found by perturbation theory with r²SCAN.", "The strongest bonds set the cubic forces' share, which says little of a loosely held atom.", "The carriers' medians are weighted by the heat that each mode carries, and that of the free path needn't be the product of the other two. These medians follow whichever modes still carry the heat, so more scattering can raise them.", "The carriers' speed along a direction is only its part that way, and the figures that name no direction are of the mean.", "Branches are counted from the lowest at each wavevector.", "The phonons' mesh has 1,287 wavevectors, and a listed mode's share of the heat is that of all its equivalent wavevectors together. The modes nearest Γ also stand for the longer waves that the mesh misses, so their shares, and those of the lowest frequencies, depend on the mesh.", "Tunnelling between branches is in the conductivity, and is left out of the shares of the heat and of the medians.", "An element's sites are numbered in the order in which the structure lists them.", "Wavevectors q are in the reciprocal axes of the conventional cell.", "The values leave out spin–orbit coupling.", "The remaining notes are on the crystal's structure and ground state.", "Without spin–orbit coupling, a narrow gap in r²SCAN+rVV10 of a compound of Sb, Te, Hg or Tl can be too wide as well as too narrow."], "caution": "Some of these results are doubtful; see the notes after them.", "values": {"conductivity_W_per_m_K": 0.47, "conductivity_by_axis_W_per_m_K": {"a": 0.4, "b": 0.54, "c": 0.49}, "principal_conductivities_W_per_m_K": [0.34, 0.4, 0.68], "isotopically_pure_conductivity_W_per_m_K": 0.47, "conductivity_in_100_nm_grains_W_per_m_K": 0.4, "conductivity_by_axis_within_one_100_nm_grain_W_per_m_K": {"a": 0.34, "b": 0.45, "c": 0.42}, "frequency_below_which_heat_is_carried_in_100_nm_grains_cm-1": {"50%": 19, "90%": 68}, "percent_of_heat_by_the_lowest_three_branches_in_100_nm_grains": 72, "lattice_thermal_diffusivity_mm2_per_s": 0.33, "isochoric_heat_capacity_MJ_per_m3_K": 1.42, "heat_carriers": {"median_free_path_nm": 11, "median_speed_km_per_s": 1.3, "median_lifetime_ps": 7.9, "percent_of_heat_capacity_that_carries_half_the_heat": 0.66}, "heat_carriers_along_the_best_direction": {"median_speed_km_per_s": 1.0, "median_lifetime_ps": 8.9, "percent_of_heat_capacity_that_carries_half_the_heat": 0.37}, "heat_carriers_along_the_worst_direction": {"median_speed_km_per_s": 0.76, "median_lifetime_ps": 9.0, "percent_of_heat_capacity_that_carries_half_the_heat": 0.36}, "frequency_below_which_heat_is_carried_cm-1": {"50%": 16, "90%": 62}, "percent_of_heat_by_frequency_cm-1": {"0 to 10": 24, "10 to 20": 36, "20 to 30": 15, "30 to 40": 6, "40 to 50": 4, "50 to 60": 4, "60 to 70": 3, "70 to 80": 2, "80 to 90": 1, "over 90": 5}, "percent_of_heat_by_branch": {"1": 27, "2": 30, "3": 21, "4": 4, "5": 2, "6": 2, "7 to 24": 15}, "modes_that_carry_the_most_heat": [{"branch": 1, "at": "q = (1/13, 0, 0)", "equivalent_wavevectors": 2, "frequency_cm-1": 3, "speed_km_per_s": 1.8, "lifetime_ps": 62, "percent_of_heat": 2.8}, {"branch": 3, "at": "q = (0, 0, 1/9)", "equivalent_wavevectors": 2, "frequency_cm-1": 12, "speed_km_per_s": 2.5, "lifetime_ps": 26, "percent_of_heat": 2.5}, {"branch": 1, "at": "q = (1/13, −1/11, 0)", "equivalent_wavevectors": 2, "frequency_cm-1": 3, "speed_km_per_s": 1.6, "lifetime_ps": 61, "percent_of_heat": 2.2}, {"branch": 2, "at": "q = (1/13, −1/11, 0)", "equivalent_wavevectors": 2, "frequency_cm-1": 8, "speed_km_per_s": 1.7, "lifetime_ps": 50, "percent_of_heat": 1.9}, {"branch": 3, "at": "q = (1/13, 0, −1/9)", "equivalent_wavevectors": 2, "frequency_cm-1": 16, "speed_km_per_s": 2.6, "lifetime_ps": 21, "percent_of_heat": 1.9}, {"branch": 2, "at": "q = (1/13, 0, 0)", "equivalent_wavevectors": 2, "frequency_cm-1": 7, "speed_km_per_s": 1.4, "lifetime_ps": 68, "percent_of_heat": 1.7}, {"branch": 2, "at": "q = (0, 1/11, 0)", "equivalent_wavevectors": 2, "frequency_cm-1": 8, "speed_km_per_s": 1.7, "lifetime_ps": 44, "percent_of_heat": 1.6}, {"branch": 2, "at": "q = (0, 1/11, −1/9)", "equivalent_wavevectors": 2, "frequency_cm-1": 8, "speed_km_per_s": 1.3, "lifetime_ps": 59, "percent_of_heat": 1.5}], "heat_capacity_weighted_anharmonic_linewidth_percent_of_frequency": 4.8, "cubic_forces_at_classical_thermal_displacements_percent_of_harmonic": 22, "four_phonon_percent_of_heat_carrying_phonons_scattering": 15, "tunnelling_percent_of_conductivity": 23}, "structure": {"cell": {"a": 5.567, "b": 6.774, "c": 6.872, "alpha": 109.42, "beta": 88.88, "gamma": 111.81}, "sites": [["Au", "1a", 0, 0, 0], ["Au", "1a", 0.0293, 0.4989, 0.5453], ["In", "1a", 0.7557, 0.4682, 0.0128], ["Sb", "1a", 0.5491, 0.9504, 0.2831], ["Se", "1a", 0.0586, 0.7584, 0.3662], ["Se", "1a", 0.4037, 0.2603, 0.2258], ["Se", "1a", 0.5537, 0.7077, 0.8815], ["Se", "1a", 0.9128, 0.2233, 0.7209]], "relaxed_in": "r²SCAN+rVV10", "starting_structure": "a calculated one from the Alexandria database"}, "ground_state": {"method": "r²SCAN+rVV10", "program": "dft", "energy_above_hull_meV_per_atom": 125, "magnetic_order": "none"}, "notes_on_the_results": {"notes": ["The direction of the lowest principal value lies 37° from the normal to a and b.", "The conductivity would be 15% higher without four-phonon scattering, and unchanged in the relaxation-time approximation.", "Our own correction for the longest sound waves, which phono3py's mesh samples poorly, gives 11% of the conductivity.", "The grains' walls are taken to scatter every phonon. The conductivity in grains includes 0.11 W/(m K) of tunnelling, which was calculated again with the walls' scattering added to the modes' widths. The values by axis within one grain include tunnelling.", "Tunnelling isn't calculated again for the mean values without four-phonon scattering and with one isotope of each element, but is held at 0.11 W/(m K).", "By the fitted force constants, the lowest optical mode at Γ is 32 cm⁻¹, with 82% of its kinetic energy on Au (49% on Au1 and 34% on Au2) and 11% on Se; and the lowest mode of the waves that double the cell, at q = (0, 1/2, 1/2), is 11 cm⁻¹, with 53% of its kinetic energy on Au (36% on Au1 and 17% on Au2), 31% on Se (16% on Se2) and 10% on Sb. Under 40 cm⁻¹ the fit can be off by tens of cm⁻¹, and can hide a weak instability. A mode can be low because its atoms are heavy, so these shares needn't show which atom is held most loosely.", "At 300 K its phonons are strongly damped. Heat then also shifts their frequencies, which is left out, and can change the value by a third or more.", "In its harmonic spectrum, by frozen waves, a mode at Γ or on the zone's boundary is too soft, beside the calculation's noise, to be sure of its frequency or that it's real."]}, "run_times": {"this_property": ["Drawing of randomly displaced supercells: 1 s on 4 vCPUs (Intel Xeon).", "r²SCAN+rVV10 single point, 244 runs: from 6 s (32 atoms, 2×2×2 k-mesh) to 39 s (40 atoms, 16 k-points) on 16 vCPUs, summing to 56 min.", "r²SCAN+rVV10 single point, 56 runs: from 13 s (24 atoms, 2×2×2 k-mesh) to 54 s (32 atoms, 6 k-points) on 4 vCPUs, summing to 28 min.", "r²SCAN DFPT permittivity and Born charges with their ground state (8 atoms, 120 k-points, further k-points of its own for the field's response): 2.1 min on 16 vCPUs (Intel Xeon).", "phono3py and FourPhonon, phonon Boltzmann transport with three-phonon scattering and randomly sampled four-phonon processes, after a fit of force constants to given forces (8 atoms, 1,287 three-phonon q-points): 12 min on 16 vCPUs (AMD EPYC).", "Together these used 20 vCPU-hours."]}}